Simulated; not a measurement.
{"formula": "Tl4GeSiS6", "space_group": "P1", "property": "orbital make-up of the electronic states", "method": {"name": "r²SCAN+rVV10, with Löwdin's projections of the states", "program": "our DFT code", "known_error": "In our tests on 61 crystals, our DFT code and VASP agreed within 0.05 eV on a centre and 1 point on a share nine times in ten, but another choice of orbitals often changes a share by 10 to 60% of itself, and typically moves a centre by 0.1 eV, or by 0.3 for an early metal's d and 0.7 for a metal's p."}, "notes": ["Our DFT code projects the states on free atoms' orbitals, made orthogonal by Löwdin's method, and our own script averages over energy, so counts and shares are approximate.", "A shell's centre is the mean energy of the middle 80% of its filled states, over all its element's atoms, and its marks are the means around their 10% and 90% points. Its count includes its share of the bonds, so a formally empty shell has one too.", "Energies are from the valence-band top, and states are counted down to −17 eV. A shell may have gaps between its marks, so its centre is a mean and needn't be a level. Weight in a distant band can pull a mark far out, and the centre too.", "The shares of the highest filled and the lowest empty state are means over any states that are degenerate with them. Those within 0.3 eV can differ, since a flatter band nearby can outweigh that state.", "The rest of the states lies in shells that aren't named, such as most elements' outer s, or in no orbital, as between the atoms.", "These states are calculated without spin–orbit coupling, which would split Tl 6p.", "The remaining notes are on the crystal's structure and ground state.", "The gap in r²SCAN+rVV10 is typically 20 to 30% too narrow, by our tests."], "values": {"filled_shells": {"Tl 6s": {"electrons_per_atom": 1.9, "centre_eV": -4.03, "lower_mark_eV": -5.7, "upper_mark_eV": -0.7}, "Tl 6p": {"electrons_per_atom": 0.9, "centre_eV": null, "lower_mark_eV": null, "upper_mark_eV": -0.9}, "Ge 4s": {"electrons_per_atom": 1.2, "centre_eV": -10.05, "lower_mark_eV": -14.9, "upper_mark_eV": -6.4}, "Ge 4p": {"electrons_per_atom": 2.2, "centre_eV": null, "lower_mark_eV": null, "upper_mark_eV": -2.6}, "Si 3p": {"electrons_per_atom": 2.2, "centre_eV": null, "lower_mark_eV": null, "upper_mark_eV": -2.7}, "S 3p": {"electrons_per_atom": 4.6, "centre_eV": -2.39, "lower_mark_eV": -5.8, "upper_mark_eV": -0.7}}, "shares_within_0.3_eV_of_the_valence_band_top_percent": {"S 3p": 69, "Tl 6s": 23, "Tl 6p": 5, "the rest": 2}, "shares_within_0.3_eV_of_the_conduction_band_bottom_percent": {"Tl 6p": 40, "S 3p": 25, "Ge 4s": 16, "Si 3p": 3, "Tl 6s": 3, "Ge 4p": 2, "the rest": 12}, "shares_of_the_highest_filled_state_percent": {"S 3p": 68, "Tl 6s": 25, "Tl 6p": 4, "the rest": 2}, "shares_of_the_lowest_empty_state_percent": {"Tl 6p": 44, "S 3p": 23, "Ge 4s": 14, "Si 3p": 2, "Ge 4p": 2, "Tl 6s": 2, "the rest": 14}}, "structure": {"cell": {"a": 6.689, "b": 6.597, "c": 8.36, "alpha": 90.88, "beta": 68.49, "gamma": 68.04}, "sites": [["Tl", "1a", 0, 0, 0], ["Tl", "1a", 0.1413, 0.2563, 0.4384], ["Tl", "1a", 0.3661, 0.3743, 0.7804], ["Tl", "1a", 0.5122, 0.6236, 0.2226], ["Ge", "1a", 0.6856, 0.7692, 0.7929], ["Si", "1a", 0.8235, 0.8628, 0.4272], ["S", "1a", 0.0008, 0.6156, 0.2054], ["S", "1a", 0.0136, 0.7948, 0.5977], ["S", "1a", 0.4978, 0.0274, 0.0225], ["S", "1a", 0.5009, 0.8434, 0.606], ["S", "1a", 0.7493, 0.1873, 0.3782], ["S", "1a", 0.7667, 0.4302, 0.8387]], "relaxed_in": "r²SCAN+rVV10", "starting_structure": "a calculated one from the Open Quantum Materials Database"}, "ground_state": {"method": "r²SCAN+rVV10", "program": "our DFT code", "energy_above_hull_meV_per_atom": 1, "magnetic_order": "none"}, "notes_on_the_results": {"notes": ["Part of Tl 6p lies far down, among the s bands, which pull its lower mark down to −13.0 eV, and can pull its centre too, which comes out at −3.95 eV, so neither is given as a value.", "Part of Ge 4p lies far down, among the s bands, which pull its lower mark down to −12.9 eV, and can pull its centre too, which comes out at −6.47 eV, so neither is given as a value.", "Part of Si 3p lies far down, among the s bands, which pull its lower mark down to −12.9 eV, and can pull its centre too, which comes out at −6.91 eV, so neither is given as a value."]}, "run_times": {"this_property": ["Our DFT code, r²SCAN+rVV10 single point with density of states (12 atoms, 80 k-points, 720-point k-mesh for the density of states): 1.9 min on 16 vCPUs (Intel Xeon)."]}}